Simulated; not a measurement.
{"formula": "NiPt5", "space_group": "P4/mmm", "property": "surface energy and work function", "of": {"face": "(0 0 1)", "terminations": ["Pt, with Pt at 2.01 Å, Pt at 4.01 Å, Pt at 6.05 Å and Ni at 7.77 Å beneath it as cut", "Pt, with Ni at 1.72 Å beneath it as cut"]}, "method": {"name": "r²SCAN on a slab", "program": "dft", "known_error": "In our r²SCAN tests on four faces of Fe and Ni, work functions were 0.25 to 1.0 eV too low, and Fe's mean surface energy matched measurement; other magnets' are untested."}, "notes": ["The slab was started in the crystal's magnetic order, and no other was tried at the face.", "The surface stress is rough: in our test on one face of a metal, it went from 0.8 to 1.9 N/m with the mesh and the thickness.", "The moments are sizes, for each element's outermost atoms, however deep those lie. Each is within a sphere whose radius is about 0.4 of its atom's shortest bond, so a change in that bond at the face changes the value by that alone.", "The cut breaks 52.7 Pt–Pt (2.82 Å) bonds per nm², for the two new faces together.", "The slab's two sides differ, so its energy and stress are their means, and any pair of numbers is in the order of the terminations.", "The slab is bare and stoichiometric. A learned potential (PET-OMat) chose its cut and starting positions, from which r²SCAN relaxed it, with its middle held. A reconstruction may have been missed, and no other thickness was tried.", "The values leave out spin–orbit coupling.", "The remaining notes are on the crystal's structure and ground state.", "r²SCAN can give a metal moments that are too large, or that the real one lacks, and can choose the wrong order."], "caution": "The crystal's structure or ground state is in some doubt; see the notes after the results.", "structure": {"cell": {"a": 2.756, "c": 11.534}, "sites": [["Ni", "1a", 0, 0, 0], ["Pt", "1d", 0.5, 0.5, 0.5], ["Pt", "2g", 0, 0, 0.326], ["Pt", "2h", 0.5, 0.5, 0.149]], "relaxed_in": "r²SCAN", "starting_structure": "a calculated one from the Alexandria database", "slab": {"atoms": 6, "thickness_A": 11.5, "surface_cell": {"a": 2.76, "b": 2.76, "gamma": 90.0}}}, "values": {"mean_surface_energy_J_per_m2": 1.93, "work_function_eV": [5.75, 5.51], "mean_tensile_surface_stress_averaged_over_directions_N_per_m": 3.1, "outer_atoms_move_out_from_slab_middle_A": [{"Pt": -0.06}, {"Pt": -0.02}], "moment_within_spheres_of_topmost_atoms_μB": [{"Pt": 0.29, "Ni": 1.14}, {"Pt": 0.37, "Ni": 1.14}], "their_moment_within_spheres_in_the_crystal_μB": [{"Pt": 0.32, "Ni": 1.09}, {"Pt": 0.41, "Ni": 1.09}]}, "ground_state": {"method": "r²SCAN", "program": "dft", "energy_above_hull_meV_per_atom": 11, "magnetic_order": "ferromagnetic"}, "notes_on_the_results": {"notes": ["Another cut of this face gives 2.06 J/m², as the mean of its two sides.", "The remaining notes are on the crystal's structure and ground state.", "Another structure of this formula, one from Alexandria in space group Cmmm, lies 11 meV per atom below the crystal."]}, "run_times": {"this_property": ["The learned potential PET-OMat, first guess at the structure, which DFT may not use (6 atoms): 9 s on 4 vCPUs (AMD EPYC).", "The learned potential PET-OMat, screening and relaxations of candidate slabs, 3 runs (at most 96 atoms): from 35 s (1 face) to 3.9 min (14 faces) on 16 vCPUs (AMD EPYC), summing to 6.5 min.", "r²SCAN relaxation in a fixed cell, 6 runs (spin-polarised, cell with vacuum): from 14 s (6 atoms, 196 k-points, 4 steps) to 6.8 min (48 atoms, 28 k-points, 5 steps) on 16 vCPUs (AMD EPYC), summing to 15 min.", "r²SCAN single point, 8 runs (spin-polarised): from 20 s (6 atoms, 2,400 k-points) to 4.7 min (48 atoms, 60 k-points, cell with vacuum) on 16 vCPUs (AMD EPYC), summing to 15 min.", "r²SCAN single point, 2 runs (6 atoms, 400 k-points, spin-polarised, cell with vacuum): 49 s each on 4 vCPUs (AMD EPYC).", "Together these used 9.8 vCPU-hours.", "These runs were for 6 cuts of its faces together."]}}